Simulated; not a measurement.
{"formula": "Y2NiPt2", "space_group": "Immm", "property": "optical response and colour of a metal", "method": {"name": "r²SCAN", "program": "dft", "known_error": "In our tests on 21 metals, its reflectance near 633 nm missed the measured one by 4 percentage points in the median, but by 19 to 28 in copper, TiN and AuAl₂, and in an earlier test by 38 in VN."}, "notes": ["The spectrum is that of independent particles, without local fields or spin–orbit coupling. The free electrons' damping isn't calculated, but taken as 0.1 eV. The transitions between bands are smeared by 0.1 eV, and their lifetimes, which would smooth peaks and dips, are left out.", "A reflectance is a flat surface's at normal incidence, and the colour is that of its mirror reflection in daylight. They and ε are means over polarisations. The film is free-standing and has that mean ε, and the sunlight is AM1.5G. The sphere is far smaller than the wavelength, and a value for a range is a mean over photon energy.", "These are the figures of the magnetic order that is given, and can change much with that order. The plasma energy and colour can be far off if the moments are false.", "The lowest plasmon is taken as the first energy at which ε₁ rises through zero with an ε₂ under 2, or under 5 if that zero is sharp. The strongest peak of energy loss can lie far higher. Over 8 eV ε₁ often grazes zero, so the plasmon can be many eV wide, and another zero could have counted. Its energy hasn't been tested against measurement."], "caution": "The crystal's structure or ground state is in some doubt; see the notes after the results.", "structure": {"cell": {"a": 4.266, "b": 5.574, "c": 8.312}, "sites": [["Y", "4i", 0, 0, 0.303], ["Ni", "2b", 0, 0.5, 0.5], ["Pt", "4g", 0, 0.2538, 0]], "relaxed_in": "r²SCAN", "starting_structure": "a calculated one from the Alexandria database"}, "values": {"unscreened_plasma_energy_of_free_electrons_eV": 3.52, "least_unscreened_plasma_energy_over_polarisations_eV": 3.18, "polarisation_of_plasmon_and_onset": "along a", "lowest_plasmon_eV": 12.25, "interband_onset_eV": null, "reflectance_percent": {"450 nm": 51, "550 nm": 55, "633 nm": 58, "650 nm": 58}, "permittivity_at_633_nm": {"ε1": -2.8, "ε2": 21}, "interband_ε2": {"0.5 eV": 51, "0.75 eV": 38, "1 eV": 30, "1.25 eV": 24, "1.5 eV": 24, "2 eV": 20, "3 eV": 9.9, "5 eV": 8.0}, "plasmonic_quality_−ε1/ε2_at_633_nm": 0.13, "colour_CIELAB": {"L*": 79, "a*": 0, "b*": 4, "C*": 4}, "sunlight_absorbed_by_an_opaque_piece_percent": 43, "daylight_through_a_10_nm_film_percent": 25, "width_of_hyperbolic_range_eV": 0.0, "absorption_of_a_small_sphere_in_water_um2_per_um3": {"400 to 700 nm": 18, "700 to 1350 nm": 5.4}, "mean_interband_ε2_from_800_to_2500_nm": 32}, "ground_state": {"method": "r²SCAN", "program": "dft", "energy_above_hull_meV_per_atom": 105, "magnetic_order": "ferromagnetic", "kind_of_order_is_decided_in_this_method": false}, "notes_on_the_results": {"notes": ["The free electrons' plasma energy is 3.52 eV (4.0 along a, 3.3 along b and 3.2 along c). The plasmon is given for light polarised along a, where the crystal conducts best. That polarisation's ε₁ first rises through zero at 3.73 eV, but with an ε₂ of 5.0 that is too damped to count as a plasmon. The lowest zero that is sharp, or has little loss, is the plasmon at 12.25 eV. By axis, the lowest plasmons are: none under 8 eV (a zero at 3.73 eV is too damped) along a, 7.25 eV (a zero at 0.60 eV is too damped) along b and none under 8 eV (a zero at 1.37 eV is too damped) along c.", "Up to 8 eV, the mean ε₂ of the transitions between bands has a local peak of 10 at 4.6 eV. For light polarised along a, the ε₂ of the transitions between bands is already over 1 at 0.3 eV, the lowest energy that is looked at, so no onset is given. A clear window, in which it stays under 1 just above the plasmon, is looked for only where the plasmon lies under 5 eV.", "At 633 nm, by axis, ε is −12 + 19i along a, 1.3 + 32i along b and 1.8 + 14i along c. Depending on the polarisation, it reflects 67% along a, 60% along b and 46% along c, a contrast of 21 points.", "Between 0.5 and 5 eV, a small sphere of it in water absorbs with its most prominent peak at 3.61 eV, where its cross-section for each volume is 41 μm² per μm³ and ε is −1.5 + 5.5i for the polarisation that absorbs most. By 5 eV that cross-section has risen further, to 65. The sphere's plasmon needs ε₁ near −3.5 and a small ε₂.", "From 0.61 eV to 4.78 eV, ε₁ is negative for one polarisation and positive for another, and that is the widest of several such stretches. But to count as hyperbolic it has to be larger in size than ε₂ in both, and no such range is 0.05 eV wide. Within that stretch it comes nearest at 4.53 eV, where ε is 0.28 + 7.7i along a, −3.2 + 8.4i along b and 5.7 + 15i along c.", "The remaining notes are on the crystal's structure and ground state.", "The magnetic order is undecided, since the lowest states are too close to rank with confidence. DFT often gives a metal weak moments that the real one lacks, so this one's may not be real."]}, "run_times": {"this_property": ["r²SCAN single point with independent-particle optics (5 atoms, 864 k-points, 432-point k-mesh for the optics, 94 bands, k·p interpolation between the k-points, spin-polarised): 2.6 min on 4 vCPUs (AMD EPYC)."]}}